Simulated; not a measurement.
{"formula": "Sc2Mg2Cu2AgZn", "space_group": "P-4m2", "property": "Bader charges", "method": {"name": "r²SCAN, with Bader's analysis of the density", "program": "our DFT code", "known_error": "In our tests on over 100 crystals, our DFT code's and VASP's mean charges of an element differed by 0.01 e in the median, and by about 0.3 e at most, in perchlorates, where our DFT code's match a calculation with all the electrons."}, "notes": ["Sites are numbered by element in the order of the structure's list, and are given only where an element's atoms differ by 0.05 e or more.", "A Bader charge is not an oxidation state: in a salt it's usually smaller, and in an alloy it also counts how the atoms share the space.", "Our own script averages the atoms' charges, and gives any maximum of the density on a bond between two like atoms of a non-metal or metalloid to those atoms.", "Electrons between the atoms, as in an electride, count as an atom's unless the density has a maximum there."], "values": {"mean_charges_e": {"Sc": 1.49, "Mg": 1.54, "Cu": -1.47, "Ag": -1.65, "Zn": -1.47}, "charges_of_unlike_sites_e": {"Cu1": -1.4, "Cu2": -1.53}, "mean_basin_volumes_Å3": {"Sc": 11.8, "Mg": 6.1, "Cu": 24.0, "Ag": 27.8, "Zn": 25.2}}, "structure": {"cell": {"a": 4.584, "c": 6.507}, "sites": [["Sc", "2g", 0, 0.5, 0.256], ["Mg", "2g", 0, 0.5, 0.7482], ["Cu", "1a", 0, 0, 0], ["Cu", "1c", 0.5, 0.5, 0.5], ["Ag", "1b", 0.5, 0.5, 0], ["Zn", "1d", 0, 0, 0.5]], "relaxed_in": "r²SCAN", "starting_structure": "a calculated one from the Open Quantum Materials Database"}, "ground_state": {"method": "r²SCAN", "program": "our DFT code", "energy_above_hull_meV_per_atom": 25, "magnetic_order": "none"}, "run_times": {"this_property": ["Our DFT code, r²SCAN single point with Bader charges (8 atoms, 640 k-points): 35 s on 4 vCPUs (AMD EPYC)."]}}